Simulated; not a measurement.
{"formula": "La3NiIr2Zn3", "space_group": "P-62m", "property": "electric field gradients and quadrupole couplings", "method": {"name": "r²SCAN", "program": "our DFT code", "known_error": "These runs use's own PAW data, which differ from the ground state's."}, "notes": ["The gradients are for atoms at rest. Vzz is the tensor's principal value of largest size. A coupling is the size of eQVzz/h, for the isotope's tabulated quadrupole moment Q (Stone, IAEA, INDC(NDS)-0833, 2021).", "Spin–orbit coupling is left out, which can move the gradients at and beside Ir. In our tests it moved some heavy elements' by next to nothing, and Bi's in Bi₂Se₃ by over half."], "caution": "Some of these results are doubtful; see the notes after them.", "values": {"sites": {"La": {"Vzz_1e21_V_per_m2": 4.07, "asymmetry": 0.73, "isotope": "139La", "quadrupole_coupling_size_MHz": 20.3, "highest_NQR_line_MHz": 4.1}, "Ni": {"Vzz_1e21_V_per_m2": 1.09, "asymmetry": 0.0, "isotope": "61Ni", "quadrupole_coupling_size_MHz": 4.26, "highest_NQR_line_MHz": 2.13}, "Ir": {"Vzz_1e21_V_per_m2": 18.2, "asymmetry": 0.0, "Vzz_axis": "along c", "isotope": "191Ir", "quadrupole_coupling_size_MHz": 359, "highest_NQR_line_MHz": 179}, "Zn": {"Vzz_1e21_V_per_m2": 2.56, "asymmetry": 0.12, "isotope": "67Zn", "quadrupole_coupling_size_MHz": 7.54, "highest_NQR_line_MHz": 2.26}}}, "structure": {"cell": {"a": 7.319, "c": 3.975}, "sites": [["La", "3f", 0.4181, 0, 0], ["Ni", "1a", 0, 0, 0], ["Ir", "2d", "1/3", "2/3", 0.5], ["Zn", "3g", 0.7785, 0, 0.5]], "relaxed_in": "r²SCAN", "starting_structure": "a calculated one from the Open Quantum Materials Database"}, "ground_state": {"method": "r²SCAN", "program": "our DFT code", "energy_above_hull_meV_per_atom": 15, "magnetic_order": "none"}, "notes_on_the_results": {"notes": ["By Löwdin's projections in our DFT code, Ir's d orbitals hold 8.23 electrons, and dxy + dx²−y² − (dxz + dyz)/2 − dz² is +0.01, with z along the axis of Vzz. These counts move charge from anions to cations, so they compare only between sites with like neighbours, and to about 0.03 electron. A positive imbalance makes Vzz more positive, but uneven p orbitals, which aren't counted, often outweigh it.", "The gradient at Ir is less sure than the known error says.", "The gradient at Ni is less sure than the known error says. In our repeats of gradients over 0.3 × 10²¹ V/m² that passed our other checks, our DFT code's and VASP's sizes differed by over a quarter at 17 of 48 sites of Ni, against 4% of the sites of most other elements.", "At La, Ni and Zn, a coarser mesh of k-points may change the gradient by up to a quarter, or by 0.04 × 10²¹ V/m² where it is small."]}, "run_times": {"this_property": ["Our DFT code, r²SCAN single point with electric field gradients (9 atoms, 2,541 k-points): 4.4 min on 4 vCPUs (Intel Xeon).", "Our DFT code, r²SCAN single point with electric field gradients on a coarser k-mesh as a check (9 atoms, 1,296 k-points): 47 s on 4 vCPUs (Intel Xeon).", "Our DFT code, r²SCAN single point (9 atoms, 637 k-points): 38 s on 4 vCPUs (AMD EPYC).", "Together these used 23 vCPU-minutes."]}}